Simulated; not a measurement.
{"series": "Loss of nPr from Y(nPr)Z2 as a radical, in the gas", "what_changes": "the ligand Z, which stays", "about": "These values are gathered from the members' own records, and the series may have further members that aren't given here. A pair of members is compared in the methods that have both. The methods disagree on it if two put it in opposite orders, each by more than any stated margin, and it's otherwise too close to tell if one is within that margin. Signs are counted likewise. A percentage is null where the mean size is within the margin. Agreement between methods doesn't show that they're right.", "quantities": [{"quantity": "the reaction's enthalpy at 298 K, in kJ/mol", "methods_and_checks": ["Single points, in Gaussian bases, on PBE0-D3(BJ) structures, with shared vibrational and spin–orbit terms. CCSD(T) is in a triple-zeta basis, with MP2's correction to quadruple zeta. A member may never have been made. The check that follows covers only the members that are marked as within it. On 30 measured transition metals' bond enthalpies (nearly all to F, Cl or methyl, and none of them to Zr or Hf), ωB97M-V is off by a mean of 18 kJ/mol (4.8%), and passes the marks that were set beforehand."], "members": [{"member": "YCp2(nPr) (Z = Cp)", "note": "The DFT code warned of YCp2 in CCSD(T) (large singles), so that method's value is less sure.", "ωB97M-V": 291.1, "PBE0-D3(BJ)": 271.4, "r²SCAN-D4": 264.1, "ωB97M(2)": 281.2, "CCSD(T)": 287.0}, {"member": "Y(nPr)3 (Z = nPr, propyl)", "ωB97M-V": 287.8, "PBE0-D3(BJ)": 263.6, "r²SCAN-D4": 254.8, "ωB97M(2)": 278.4, "CCSD(T)": 284.4}, {"member": "Y(nPr)Cl2 (Z = Cl)", "ωB97M-V": 285.4, "PBE0-D3(BJ)": 269.9, "r²SCAN-D4": 262.1, "ωB97M(2)": 276.1, "CCSD(T)": 283.3}], "agreement": {"margin": 4.0, "all methods": {"on_each_member's_sign": {"agree": 3, "disagree": 0}, "on_each_pair's_order": {"agree": 0, "disagree": 0, "too_close_to_tell": 3}}, "PBE0-D3(BJ) against ωB97M-V": {"on_each_member's_sign": {"agree": 3, "disagree": 0}, "on_each_pair's_order": {"agree": 0, "disagree": 0, "too_close_to_tell": 3}, "mean_difference": -19.8, "mean_absolute_difference_as_percent_of_the_mean_size": 6.9, "mean_absolute_difference_in_changes_between_members_as_percent_of_their_mean_size": null}, "r²SCAN-D4 against ωB97M-V": {"on_each_member's_sign": {"agree": 3, "disagree": 0}, "on_each_pair's_order": {"agree": 0, "disagree": 0, "too_close_to_tell": 3}, "mean_difference": -27.8, "mean_absolute_difference_as_percent_of_the_mean_size": 9.6, "mean_absolute_difference_in_changes_between_members_as_percent_of_their_mean_size": null}, "ωB97M(2) against ωB97M-V": {"on_each_member's_sign": {"agree": 3, "disagree": 0}, "on_each_pair's_order": {"agree": 1, "disagree": 0, "too_close_to_tell": 2}, "mean_difference": -9.53, "mean_absolute_difference_as_percent_of_the_mean_size": 3.3, "mean_absolute_difference_in_changes_between_members_as_percent_of_their_mean_size": null}, "CCSD(T) against ωB97M-V": {"on_each_member's_sign": {"agree": 3, "disagree": 0}, "on_each_pair's_order": {"agree": 0, "disagree": 0, "too_close_to_tell": 3}, "mean_difference": -3.2, "mean_absolute_difference_as_percent_of_the_mean_size": 1.1, "mean_absolute_difference_in_changes_between_members_as_percent_of_their_mean_size": null}}}, {"quantity": "the length of the bond that breaks, in Å", "methods_and_checks": ["Relaxed in PBE0-D3(BJ), in the DFT code. On 33 measured gas-phase bond lengths, PBE0-D3(BJ) is off by a mean of 0.009 Å (0.5%), and passes the marks that were set beforehand."], "members": [{"member": "YCp2(nPr) (Z = Cp)", "PBE0-D3(BJ)": 2.359}, {"member": "Y(nPr)3 (Z = nPr, propyl)", "PBE0-D3(BJ)": 2.35}, {"member": "Y(nPr)Cl2 (Z = Cl)", "PBE0-D3(BJ)": 2.287}]}]}